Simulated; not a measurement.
{"formula": "Nb3Rh3Pd2", "space_group": "Immm", "property": "orbital make-up of the electronic states", "method": {"name": "r²SCAN, with Löwdin's projections of the states", "program": "our DFT code", "known_error": "In our tests on 61 crystals, our DFT code and VASP agreed within 0.05 eV on a centre and 1 point on a share nine times in ten, but another choice of orbitals often changes a share by 10 to 60% of itself, and typically moves a centre by 0.1 eV, or by 0.3 for an early metal's d and 0.7 for a metal's p."}, "notes": ["Our DFT code projects the states on free atoms' orbitals, made orthogonal by Löwdin's method, and our own script averages over energy, so counts and shares are approximate.", "A shell's centre is the mean energy of the middle 80% of its filled states, over all its element's atoms, and its marks are the means around their 10% and 90% points. Its count includes its share of the bonds, so a formally empty shell has one too.", "Energies are from the Fermi level, and states are counted down to −12 eV, or −17 for Nb 4d. A shell may have gaps between its marks, so its centre is a mean and needn't be a level. Weight in a distant band can pull a mark far out, and the centre too.", "Densities of states are of both spins, and are converged to about 5%, except beside narrow peaks and in dips. Those at the Fermi level are averaged over about 0.1 eV, so beside a steep edge they take in its tail.", "The rest of the states lies in shells that aren't named, such as most elements' outer s, or in no orbital, as between the atoms. Most metals' empty p shells aren't projected on, so their neighbours' counts and shares take in part of that weight."], "structure": {"cell": {"a": 3.843, "b": 3.919, "c": 16.311}, "sites": [["Nb", "2a", 0, 0, 0], ["Nb", "4j", 0.5, 0, 0.3724], ["Rh", "2c", 0.5, 0.5, 0], ["Rh", "4j", 0.5, 0, 0.1234], ["Pd", "4i", 0, 0, 0.2507]], "relaxed_in": "r²SCAN", "starting_structure": "a calculated one from the Alexandria database"}, "values": {"filled_shells": {"Nb 4d": {"electrons_per_atom": 4.1, "centre_eV": -2.68, "lower_mark_eV": -5.1, "upper_mark_eV": -0.4}, "Rh 4d": {"electrons_per_atom": 8.2, "centre_eV": -2.99, "lower_mark_eV": -4.9, "upper_mark_eV": -1.1}, "Pd 4d": {"electrons_per_atom": 9.2, "centre_eV": -3.55, "lower_mark_eV": -5.3, "upper_mark_eV": -1.6}}, "states_at_the_fermi_level_per_eV_per_atom": 0.69, "mean_states_per_eV_per_atom_in_ranges_from_the_fermi_level": {"−1.5 to 0 eV": 0.87, "−0.3 to 0 eV": 0.82, "0 to 0.3 eV": 0.76, "0 to 1.5 eV": 0.75}, "shares_at_the_fermi_level_percent": {"Nb 4d": 48, "Rh 4d": 32, "Pd 4d": 10, "the rest": 11}, "states_at_the_fermi_level_per_eV_per_atom_of_its_element": {"Nb 4d": 0.88, "Rh 4d": 0.58, "Pd 4d": 0.27}}, "ground_state": {"method": "r²SCAN", "program": "our DFT code", "energy_above_hull_meV_per_atom": 51, "magnetic_order": "none"}, "notes_on_the_results": {"notes": ["Within 1.5 eV of the Fermi level the density of states, per eV and atom and averaged over about 0.1 eV, is highest (1.20) at the lower end of that range. Within 1.5 eV of the Fermi level it is lowest (0.57) at +0.70 eV."]}, "run_times": {"this_property": ["Our DFT code, r²SCAN single point with density of states (8 atoms, 10×10×10 k-mesh, 18×18×18 k-mesh for the density of states): 42 s on 16 vCPUs (AMD EPYC)."]}}